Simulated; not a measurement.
{"formula": "Ba2LaAg5S6", "space_group": "C2/m", "property": "point defect", "of": {"defect": "Zr on La's site"}, "method": {"name": "r²SCAN supercell at one k-point, searched from several starting structures in PBEsol, corrected for its size, and set against HSE06's band edges", "program": "VASP 6.6.1, with our DFT code for the band edges and the permittivity, and pydefect 0.10.1 for the correction"}, "notes": ["Charges from +1 to −1 were calculated, in a supercell of 56 atoms whose images lie 9.5 Å apart. There, at one mean-value k-point, away from Γ, VASP relaxed ten defect structures with PBEsol, and then, with r²SCAN, the best at each charge that the defect held. A relaxation stops, often at its first step in the second functional, once it is predicted to gain under 4 meV more in the first or 8 meV in the second, and that gain is counted. One that runs out of steps may have up to 50 meV left. The size correction (after Kumagai and Oba) uses a static permittivity of 13.2 to 14.9 by axis.", "Only the nearest neighbours are listed, so longer bonds may be left out.", "The remaining notes are on the crystal's structure and ground state.", "r²SCAN puts Cu's and Ag's filled d levels too high, so such a compound's gap is typically 0.6 to 1.1 eV too narrow, and can close."], "caution": "Some of these results are doubtful; see the notes after them.", "values": {"host_band_gap_eV": 2.25, "stable_charges": [1, 0], "further_charges_may_be_stable": true, "transition_levels": [{"charges": "+1/0", "above_valence_band_eV": 1.62, "below_conduction_band_eV": 0.63, "kind": "electron localised at the defect"}], "formation_energy_with_fermi_level_at_valence_band_top_eV": {"+1": -0.39, "0": 1.23}, "formation_energy_with_fermi_level_in_mid_gap_eV": 0.74, "growth_for_these_energies": {"favours_the_defect": "most", "chemical_potentials_from_elements_at_0_K_eV": {"Zr": -4.89, "La": -6.08}, "in_equilibrium_with": ["elemental Ag", "solid BaAg₂S₂ from our own calculations", "solid BaAg₈S₅ from the Materials Project", "solid BaZrS₃ from the Materials Project"]}, "unpaired_electrons": {"+1": 0, "0": 1}, "capture_of_a_carrier": {"charge_before": 0, "captures": "hole", "zero_phonon_line_eV": 1.62, "relaxation_energy_eV": 0.39, "mean_phonon_energy_meV": 28, "huang_rhys_factor": 14.2, "classical_barrier_to_nonradiative_capture_eV": 0.96, "emission_peak_if_radiative_eV": 1.23, "emission_width_at_300_K_eV": 0.35}}, "structure": {"cell": {"a": 14.033, "b": 4.266, "c": 11.261, "beta": 94.75}, "sites": [["Ag", "2a", 0, 0, 0], ["Ag", "4i", 0.0195, 0, 0.2533], ["Ag", "4i", 0.3563, 0, 0.0358], ["Ba", "4i", 0.251, 0, 0.709], ["La", "2d", 0, 0.5, 0.5], ["S", "4i", 0.1322, 0, 0.4477], ["S", "4i", 0.1581, 0, 0.0996], ["S", "4i", 0.414, 0, 0.2574]], "relaxed_in": "r²SCAN", "starting_structure": "a measured one from the Crystallography Open Database"}, "ground_state": {"method": "r²SCAN", "program": "our DFT code", "energy_above_hull_meV_per_atom": 0, "magnetic_order": "none"}, "notes_on_the_results": {"notes": ["Aligned by the mean electrostatic potential, HSE06's valence-band top lies 0.47 eV below r²SCAN's, and its conduction-band bottom 0.10 eV above r²SCAN's, whose gap is 1.68 eV with the supercell's settings. Unless it is said below, a deep level stays put while those edges move, so its depth changes by that edge's shift.", "At the level (+1/0) the electron is localised on a single Zr (one with 6 S neighbours). Its energy is taken from the orbital that it fills, in the distorted cell with that orbital empty, since r²SCAN would spread it out, and moves with the conduction-band bottom from r²SCAN to HSE06. It isn't known whether the defect can turn negative, since no starting structure put a second electron into the first one's distortion.", "At a charge of +1, it has 6 S at 2.64 to 2.67 Å, where La had 6 S at 2.89 to 2.92 Å. At a charge of 0 the defect has the localised electron. 74% of its orbital is on one Zr. The Zr's 6 bonds to S, of 2.64 to 2.67 Å, lengthen by between 0.00 and 0.10 Å.", "At a charge of 0 the defect can capture a hole from the valence-band top, which frees 1.62 eV. The atoms then move, by 2.6 amu^½ Å in mass-weighted distance, and give 0.39 eV to phonons, so the emission peaks at 1.23 eV. Of that relaxation, 0.15 eV is the correction for the cell's size, mostly for the ions' polarisation beyond it. The motion and its forces are only those within the cell. By the forces that set off that motion, the phonons' mean energy is 28 meV, and so the Huang–Rhys factor is 14. That makes the band 0.24 eV wide at half its height in the cold, and 0.35 eV at 300 K. The two states' parabolas cross 0.96 eV up, which is the classical barrier to capture without light. Any error in HSE06's gap passes into these energies. Stiff modes rule the phonons' mean energy, so the Huang–Rhys factor is a lower bound. In our tests in GaN, this method's emission peaks were 0.15 to 0.9 eV too low.", "Where Zr has a partly filled d or f shell, its levels are less sure, since r²SCAN misplaces such a shell. Much of the conduction-band bottom lies on La, whose 4f levels r²SCAN misplaces, so the defect's levels are less sure than usual.", "With the Fermi level less than 0.39 eV above the valence-band top its energy is below zero, so it would form until it had pushed the Fermi level back."], "on_the_method": {"known_error": "Twenty donors' levels were 0.15 eV from measured ones on average, but the seven deeper than 0.1 eV were 0.4 off and the worst 1.4; formation energies were 0.5 eV off for Schottky and Frenkel pairs, nearly all in halides, and a like calculation of neutral oxygen vacancies was 0.8 eV off."}}, "run_times": {"this_property": ["Our DFT code, r²SCAN single point (14 atoms, 36 k-points): 9 s on 4 vCPUs (AMD EPYC 9R45).", "Our DFT code, HSE06 single point with band energies (14 atoms, 36 k-points, bands at 2 k-points): 2.4 min on 16 vCPUs (AMD EPYC).", "Our DFT code, r²SCAN single point with band energies (14 atoms, 60 k-points, bands at 4 k-points): 10 s on 4 vCPUs (AMD EPYC).", "Our DFT code, r²SCAN DFPT Γ-point phonons, permittivity and Born charges with their ground state (14 atoms, 60 k-points, further k-points of its own for the field's response): 69 s on 16 vCPUs (AMD EPYC).", "pydefect, finite-size charge corrections, 16 runs: 2 to 4 s each on 4 vCPUs (AMD EPYC), summing to 42 s.", "Its runs, timed or not, include those on the perfect crystal, and any on an element, but not those behind its hull of competing phases."]}}